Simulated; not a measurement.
{"formula": "K3SrCd2Cl9", "space_group": "P-3m1", "property": "band gap", "method": {"name": "HSE06, without phonons or spin–orbit coupling, but for the values that name the coupling", "program": "dft"}, "values": {"band_gap_eV": 4.63, "gap_type": "direct", "valence_top_at": "Γ", "conduction_bottom_at": "Γ", "least_direct_gap_eV": 4.63, "band_gap_with_spin_orbit_eV": 4.61}, "structure": {"cell": {"a": 7.371, "c": 9.591}, "sites": [["K", "1a", 0, 0, 0], ["K", "2d", "1/3", "2/3", 0.2619], ["Sr", "1b", 0, 0, 0.5], ["Cd", "2d", "1/3", "2/3", 0.8372], ["Cl", "3e", 0.5, 0, 0], ["Cl", "6i", 0.1659, 0.8341, 0.6922]], "relaxed_in": "r²SCAN+rVV10", "starting_structure": "a calculated one from the Alexandria database"}, "ground_state": {"method": "r²SCAN+rVV10", "program": "dft", "energy_above_hull_meV_per_atom": 89, "band_gap_eV": 3.91, "magnetic_order": "none"}, "notes_on_the_results": {"notes": ["The valence bands are as high at L, to within 0.01 eV.", "The gap with spin–orbit coupling is HSE06's, less the 0.02 eV that the coupling takes from the gap in r²SCAN on this structure."], "on_the_method": {"known_error": "In our tests on ten ionic halides to which it gave 4 to 6 eV, HSE06 was 1.1 to 2.6 eV narrower than the measured band gap."}}, "run_times": {"this_property": ["HSE06 single point with band energies (15 atoms, 18 k-points, bands at 2 k-points): 37 s on 16 vCPUs (Intel Xeon).", "r²SCAN single point, 2 runs (15 atoms): 7 s (18 k-points) and 13 s (100 k-points) on 4 vCPUs (Intel Xeon).", "r²SCAN single point with band energies, 2 runs (15 atoms, 18 k-points): 13 s (bands at 8 k-points) and 16 s (bands at 24 k-points) on 4 vCPUs (Intel Xeon).", "r²SCAN+SOC single point with band energies (15 atoms, 18 k-points, with a search for the band edges over many further k-points): 15 s on 16 vCPUs (Intel Xeon).", "Together these used 17 vCPU-minutes.", "Of these, the runs added for a study of the band edges with spin–orbit coupling (methods run: r²SCAN, r²SCAN+SOC) used 7.3 vCPU-minutes.", "A calculation may also rest on runs that weren't added for it."]}}